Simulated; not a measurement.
{"formula": "TaWO5", "space_group": "C2/c", "property": "orbital make-up of the electronic states", "method": {"name": "r²SCAN+U (U = 3 eV on W), with Löwdin's projections of the states", "program": "our DFT code", "known_error": "In our tests on eleven compounds of Cr to Ni, VASP's U, which acts on other orbitals than our DFT code's, gave the d states 1 to 9 points more of the valence edge, in one made the lowest empty state another band's, and moved the d states' centre up by up to 0.4 eV and the anion's p down by up to 0.6 in the five where those were compared, while another choice of orbitals often changes a share by 10 to 60% of itself."}, "notes": ["Our DFT code projects the states on free atoms' orbitals, made orthogonal by Löwdin's method, and our own script averages over energy, so counts and shares are approximate.", "A shell's centre is the mean energy of the middle 80% of its filled states, over all its element's atoms, and its marks are the means around their 10% and 90% points. Its count includes its share of the bonds, so a formally empty shell has one too.", "What a shell has below the lowest energy that is counted, as in the 2s bands of N, O and F, is left out, so its count can be short.", "Energies are from the valence-band top, and states are counted down to −12 eV. A shell may have gaps between its marks, so its centre is a mean and needn't be a level. Weight in a distant band can pull a mark far out, and the centre too.", "The U lowers the filled states of the shell that it acts on and raises the empty ones, so these figures depend on its size.", "The shares of the highest filled and the lowest empty state are means over any states that are degenerate with them. Those within 0.3 eV can differ, since a flatter band nearby can outweigh that state.", "The rest of the states lies in shells that aren't named, such as most elements' outer s, or in no orbital, as between the atoms. Most metals' empty p shells aren't projected on, so their neighbours' counts and shares take in part of that weight.", "These states are calculated without spin–orbit coupling, which would split Ta 5d and W 5d.", "The remaining notes are on the crystal's structure and ground state.", "The gap in r²SCAN+U may be too narrow, but a U on Mo or W can also open a gap in a crystal that is really a metal.", "The magnetic orders were compared without spin–orbit coupling, which is strong on W, and can change which is lowest.", "r²SCAN+U can choose the wrong magnetic order, or give one to a crystal that really has none.", "A U can give moments to a compound with one d electron that really has none, as it does the metal SrVO₃, and VO₂, whose ions really pair."], "caution": "The crystal's structure or ground state is in some doubt; see the notes after the results.", "structure": {"cell": {"a": 8.41, "b": 6.267, "c": 7.117, "beta": 114.77}, "sites": [["Ta", "4e", 0, 0.4714, 0.25], ["W", "4a", 0, 0, 0], ["O", "4e", 0, 0.1437, 0.25], ["O", "8f", 0.0148, 0.3159, 0.9545], ["O", "8f", 0.244, 0.0287, 0.6309]], "relaxed_in": "r²SCAN+U (U = 3 eV on W)", "starting_structure": "a calculated one from the Alexandria database"}, "values": {"filled_shells": {"Ta 5d": {"electrons_per_atom": 2.3, "centre_eV": -4.85, "lower_mark_eV": -6.8, "upper_mark_eV": -2.8}, "W 5d": {"electrons_per_atom": 3.2, "centre_eV": -4.35, "lower_mark_eV": -7.0, "upper_mark_eV": -0.2}, "O 2p": {"electrons_per_atom": 4.9, "centre_eV": -3.67, "lower_mark_eV": -6.4, "upper_mark_eV": -1.6}}, "shares_within_0.3_eV_of_the_valence_band_top_percent": {"W 5d": 59, "O 2p": 32, "Ta 5d": 4, "the rest": 5}, "shares_within_0.3_eV_of_the_conduction_band_bottom_percent": {"W 5d": 51, "Ta 5d": 40, "O 2p": 8, "the rest": 1}, "shares_of_the_highest_filled_state_percent": {"W 5d": 58, "O 2p": 34, "Ta 5d": 4, "the rest": 4}, "shares_of_the_lowest_empty_state_percent": {"W 5d": 53, "Ta 5d": 42, "O 2p": 5, "the rest": 1}}, "ground_state": {"method": "r²SCAN+U", "program": "our DFT code", "energy_above_hull_meV_per_atom": 29, "magnetic_order": "antiferromagnetic"}, "notes_on_the_results": {"notes": ["The remaining notes are on the crystal's structure and ground state.", "One compound that might be among its lowest competing phases, W₈O₂₁ (from the Materials Project, space group Pbam, with 116 atoms in its primitive cell), went uncalculated, so the energy above the hull may be too low.", "The electrons with a U may settle in several states, and this is the lowest that a search found in this cell."]}, "run_times": {"this_property": ["Our DFT code, r²SCAN+U single point with density of states (28 atoms, 4×4×4 k-mesh, 648-point k-mesh for the density of states, spin-polarised): 66 s on 16 vCPUs (AMD EPYC)."]}}